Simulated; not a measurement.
{"formula": "Zn3V2TeO10", "space_group": "P2_1/c", "property": "elastic stiffness", "method": {"name": "r²SCAN, from the stresses under strains of about 1% with the atoms relaxed, at 0 K", "program": "dft", "known_error": "In our tests of r²SCAN on semiconductors and insulators without moments, the bulk modulus was typically 6% from the measured one (167 crystals), and the shear modulus 4%, mostly too high (57)."}, "notes": ["The constants are the independent ones, in Voigt's notation, with x along a and y in the plane of a and b.", "The first three moduli are a polycrystal's, as Hill's means of Reuss's and Voigt's bounds, and they give the sound speeds and the Debye temperature. The hydrostatic bulk modulus is a single crystal's, in the limit of zero pressure. The minimum conductivity is Cahill's estimate of what vibrations alone would carry in the same solid fully disordered, at high temperature, and isn't the crystal's.", "An elastically stable crystal can still have unstable vibrations.", "The values leave out spin–orbit coupling.", "The remaining notes are on the crystal's structure and ground state.", "In our tests on thirteen oxides of pentavalent V, the gap in r²SCAN was from 13% narrower than the measured one to 30% wider, and more often wider."], "values": {"bulk_modulus_GPa": 69.9, "shear_modulus_GPa": 25.3, "young_modulus_GPa": 67.8, "poisson_ratio": 0.34, "elastically_stable": true, "elastic_constants_GPa": {"C11": 107, "C12": 72.8, "C13": 34.4, "C22": 125, "C23": 56.0, "C33": 95.3, "C44": 26.5, "C55": 26.2, "C66": 23.1, "C15": 5.3, "C25": 5.9, "C35": -3.6, "C46": 0.7}, "density_g_per_cm3": 4.48, "hydrostatic_bulk_modulus_GPa": 67.2, "bulk_modulus_bounds_GPa": [67.2, 72.6], "shear_modulus_bounds_GPa": [24.6, 26.1], "universal_anisotropy_index": 0.38, "bulk_over_shear_modulus": 2.76, "young_moduli_along_x_y_z_GPa": [64.1, 62.1, 68.6], "linear_compressibilities_along_x_y_z_per_TPa": [6.29, 0.92, 7.66], "longitudinal_sound_speed_km_per_s": 4.81, "transverse_sound_speed_km_per_s": 2.38, "mean_sound_speed_km_per_s": 2.67, "debye_temperature_K": 333, "minimum_lattice_thermal_conductivity_W_per_m_K": 0.94}, "measured": ["Measured on Zn3V2TeO10 (monoclinic): density 4.447 g/cm³ (from X-ray cell).", "Measured on Zn3V2TeO10 (phase not stated): density 4.447 g/cm³ (calculated from X-ray cell)."], "structure": {"cell": {"a": 5.247, "b": 30.438, "c": 5.499, "beta": 98.67}, "sites": [["Zn", "4e", 0.0793, 0.2267, 0.2163], ["Zn", "4e", 0.1933, 0.0581, 0.3541], ["Zn", "4e", 0.2776, 0.6297, 0.2309], ["V", "4e", 0.2533, 0.5551, 0.7808], ["V", "4e", 0.4273, 0.7055, 0.7702], ["Te", "4e", 0.1724, 0.1311, 0.9272], ["O", "4e", 0.0146, 0.1641, 0.1588], ["O", "4e", 0.105, 0.5848, 0.5147], ["O", "4e", 0.1162, 0.5789, 0.0171], ["O", "4e", 0.1848, 0.5018, 0.7608], ["O", "4e", 0.1851, 0.7397, 0.6426], ["O", "4e", 0.3023, 0.2309, 0.5665], ["O", "4e", 0.3154, 0.6683, 0.9473], ["O", "4e", 0.3858, 0.0996, 0.1724], ["O", "4e", 0.4283, 0.0646, 0.6703], ["O", "4e", 0.4695, 0.1761, 0.9772]], "relaxed_in": "r²SCAN", "starting_structure": "a calculated one from the Materials Project"}, "ground_state": {"method": "r²SCAN", "program": "dft", "energy_above_hull_meV_per_atom": 0, "magnetic_order": "none"}, "run_times": {"this_property": ["r²SCAN relaxation in a fixed cell for the elastic constants, 4 runs (64 atoms, 28 k-points): from 83 s (8 steps) to 2.6 min (9 steps) on 16 vCPUs (AMD EPYC), summing to 8.4 min.", "r²SCAN relaxation in a fixed cell for the elastic constants, 5 runs (64 atoms, 28 k-points): from 4 s (1 step) to 8 s (9 steps) on one H100 GPU, summing to 32 s.", "Together these used 2.3 vCPU-hours and 32 s of an H100."]}}